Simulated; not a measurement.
{"series": "PtSSe (S–Pt–Se from the bottom) on one layer, antiparallel, on a common lattice", "what_changes": "the lower layer", "about": "These values are gathered from the members' own records, and the series may have further members that aren't given here. A pair of members is compared in the methods that have both. The methods disagree on it if two put it in opposite orders, each by more than any stated margin, and it's otherwise too close to tell if one is within that margin. Signs are counted likewise. A percentage is null where the mean size is within the margin. Agreement between methods doesn't show that they're right.", "quantities": [{"quantity": "the size of the change in the potential's step between the two hollow stackings, in mV", "methods_and_checks": ["Plane-wave PAW DFT in VASP, for free-standing layers with static nuclei, each in its method's own structure. Any values in HSE06 or the RPA are instead single points on the r²SCAN+rVV10 structures. Each layer's type of structure is assumed, and it may never have been made in that form. r²SCAN+rVV10's steps are 10% off measured ones in bilayers and 20% in thicker stacks, for BN and dichalcogenides. It puts MoS₂'s above those of WS₂, MoSe₂ and WSe₂, where the one study of all four puts it lowest. Barriers, binding energies and gaps weren't checked against measurements, and the one wall's width that was is 51% too large. "], "members": [{"member": "GaS", "r²SCAN+rVV10": 101.3, "LDA": 180.0, "HSE06-D3(BJ)": 88.4}, {"member": "H-MoTe₂", "r²SCAN+rVV10": 87.0, "LDA": 183.9, "HSE06-D3(BJ)": 81.7}, {"member": "HfS₂", "r²SCAN+rVV10": 109.8, "LDA": 180.6, "HSE06-D3(BJ)": 93.5}, {"member": "PtSSe (Se–Pt–S from the bottom)", "r²SCAN+rVV10": 193.0, "LDA": 256.6, "HSE06-D3(BJ)": 192.3}, {"member": "PtSSe (S–Pt–Se from the bottom)", "r²SCAN+rVV10": 179.7, "LDA": 245.7, "HSE06-D3(BJ)": 184.4}, {"member": "PtSe₂", "r²SCAN+rVV10": 178.5, "LDA": 235.7, "HSE06-D3(BJ)": 186.7}, {"member": "PtS₂", "r²SCAN+rVV10": 194.5, "LDA": 272.7, "HSE06-D3(BJ)": 190.0}, {"member": "SnS₂", "r²SCAN+rVV10": 160.3, "LDA": 298.0, "HSE06-D3(BJ)": 134.3}, {"member": "ZrS₂", "r²SCAN+rVV10": 116.6, "LDA": 189.6, "HSE06-D3(BJ)": 99.4}], "agreement": {"margin": 1.0, "all methods": {"on_each_member's_sign": {"agree": 9, "disagree": 0}, "on_each_pair's_order": {"agree": 27, "disagree": 8, "too_close_to_tell": 1}}, "LDA against r²SCAN+rVV10": {"on_each_member's_sign": {"agree": 9, "disagree": 0}, "on_each_pair's_order": {"agree": 29, "disagree": 6, "too_close_to_tell": 1}, "mean_difference": 80.2, "mean_absolute_difference_as_percent_of_the_mean_size": 54.7, "mean_absolute_difference_in_changes_between_members_as_percent_of_their_mean_size": 50.1}, "HSE06-D3(BJ) against r²SCAN+rVV10": {"on_each_member's_sign": {"agree": 9, "disagree": 0}, "on_each_pair's_order": {"agree": 34, "disagree": 2}, "mean_difference": -7.78, "mean_absolute_difference_as_percent_of_the_mean_size": 7.3, "mean_absolute_difference_in_changes_between_members_as_percent_of_their_mean_size": 26.7}}}, {"quantity": "the barrier to sliding out of the lower hollow, in meV per cell"}, {"quantity": "the binding energy, in meV/Å²"}, {"quantity": "the spacing in the lower hollow, in Å", "methods_and_checks": ["Plane-wave PAW DFT in VASP, for free-standing layers with static nuclei, each in its method's own structure. Any values in HSE06 or the RPA are instead single points on the r²SCAN+rVV10 structures. Each layer's type of structure is assumed, and it may never have been made in that form. r²SCAN+rVV10's steps are 10% off measured ones in bilayers and 20% in thicker stacks, for BN and dichalcogenides. It puts MoS₂'s above those of WS₂, MoSe₂ and WSe₂, where the one study of all four puts it lowest. Barriers, binding energies and gaps weren't checked against measurements, and the one wall's width that was is 51% too large. "], "members": [{"member": "GaS", "r²SCAN+rVV10": 2.991, "LDA": 2.642}, {"member": "H-MoTe₂", "r²SCAN+rVV10": 3.234, "LDA": 2.748}, {"member": "HfS₂", "r²SCAN+rVV10": 3.008, "LDA": 2.806}, {"member": "PtSSe (Se–Pt–S from the bottom)", "r²SCAN+rVV10": 2.822, "LDA": 2.538}, {"member": "PtSSe (S–Pt–Se from the bottom)", "r²SCAN+rVV10": 2.919, "LDA": 2.61}, {"member": "PtSe₂", "r²SCAN+rVV10": 2.868, "LDA": 2.56}, {"member": "PtS₂", "r²SCAN+rVV10": 2.868, "LDA": 2.576}, {"member": "SnS₂", "r²SCAN+rVV10": 2.954, "LDA": 2.598}, {"member": "ZrS₂", "r²SCAN+rVV10": 2.984, "LDA": 2.776}], "agreement": {"margin": 0.005, "all methods": {"on_each_member's_sign": {"agree": 9, "disagree": 0}, "on_each_pair's_order": {"agree": 31, "disagree": 4, "too_close_to_tell": 1}}, "LDA against r²SCAN+rVV10": {"on_each_member's_sign": {"agree": 9, "disagree": 0}, "on_each_pair's_order": {"agree": 31, "disagree": 4, "too_close_to_tell": 1}, "mean_difference": -0.31, "mean_absolute_difference_as_percent_of_the_mean_size": 10.5, "mean_absolute_difference_in_changes_between_members_as_percent_of_their_mean_size": 72.6}}}, {"quantity": "the gap in the hollow that is lower in r²SCAN+rVV10, in eV", "methods_and_checks": ["Plane-wave PAW DFT in VASP, for free-standing layers with static nuclei, each in its method's own structure. Any values in HSE06 or the RPA are instead single points on the r²SCAN+rVV10 structures. Each layer's type of structure is assumed, and it may never have been made in that form. r²SCAN+rVV10's steps are 10% off measured ones in bilayers and 20% in thicker stacks, for BN and dichalcogenides. It puts MoS₂'s above those of WS₂, MoSe₂ and WSe₂, where the one study of all four puts it lowest. Barriers, binding energies and gaps weren't checked against measurements, and the one wall's width that was is 51% too large. "], "members": [{"member": "GaS", "r²SCAN+rVV10": 1.361, "LDA": 0.959, "HSE06": 1.866}, {"member": "H-MoTe₂", "r²SCAN+rVV10": 0.498, "LDA": 0.481, "HSE06": 0.786}, {"member": "HfS₂", "r²SCAN+rVV10": 1.223, "LDA": 0.684, "HSE06": 1.726}, {"member": "PtSSe (Se–Pt–S from the bottom)", "r²SCAN+rVV10": 0.928, "LDA": 0.516, "HSE06": 1.423}, {"member": "PtSSe (S–Pt–Se from the bottom)", "r²SCAN+rVV10": 1.011, "LDA": 0.618, "HSE06": 1.437}, {"member": "PtSe₂", "r²SCAN+rVV10": 0.83, "LDA": 0.44, "HSE06": 1.236}, {"member": "PtS₂", "r²SCAN+rVV10": 1.088, "LDA": 0.677, "HSE06": 1.635}, {"member": "SnS₂", "r²SCAN+rVV10": 1.083, "LDA": 0.428, "HSE06": 1.662}, {"member": "ZrS₂", "r²SCAN+rVV10": 1.042, "LDA": 0.569, "HSE06": 1.539}]}]}